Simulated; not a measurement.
{"material": "amorphous Al₇₃Ta₂₇ oxide", "nominal_atomic_percent": {"Al": 26.35, "O": 63.9, "Ta": 9.75}, "how_its_cells_were_made": "The learned potential PET-MAD-S 1.6 cooled 6 melts of about 100 atoms (starting temperature 3700 to 4300 K) at 82 to 95 K/ps, with its pressure corrected to DFT's, to 45% of their starting temperature, and then to 300 K in a few ps. VASP, in r²SCAN+rVV10 without spin, then relaxed each glass's atoms and volume at 0 K. Springs kept the hot anions from pairing. So fast a quench leaves more disorder than a real glass has, and the composition may really crystallise or unmix.", "cell": "Number 5 of 6. One cell's values scatter about the glass's.", "atoms_in_the_cell": {"Al": 26, "O": 64, "Ta": 10}, "structure": {"method": "A learned potential's quench, last relaxed in r²SCAN+rVV10 by our DFT code.", "cubic_cell_side_angstrom": 10.75, "positions_angstrom": {"Al": [[8.72, 1.29, 2.77], [7.67, 4.7, 7.24], [8.09, 10.14, 8.53], [5.28, 8.49, 2.25], [0.02, 1.01, 5.08], [5.58, 1.71, 0.26], [4.87, 4.36, 6.16], [7.79, 4.08, 10.58], [2.12, 4.26, 9.52], [8.99, 5.49, 2.37], [0.89, 6.89, 4.65], [3.72, 1.45, 8.8], [8.81, 7.16, 6.52], [6.24, 6.5, 4.69], [1.7, 9.35, 3.94], [6.28, 0.45, 3.81], [2.71, 8.93, 6.54], [1.64, 4.85, 2.11], [9.13, 3.49, 4.88], [9.9, 5.75, 9.35], [4.45, 5.49, 2.87], [9.42, 1.96, 7.66], [3.94, 2.59, 2.62], [6.58, 2.47, 8.2], [6.92, 3.6, 2.35], [1.0, 6.3, 7.45]], "O": [[7.07, 1.91, 3.06], [5.47, 9.86, 3.2], [8.22, 10.46, 3.42], [2.13, 8.03, 5.14], [8.93, 8.19, 5.02], [9.83, 10.15, 8.97], [0.0, 4.04, 5.15], [6.17, 8.1, 5.29], [8.61, 7.27, 2.57], [8.78, 3.36, 6.65], [4.05, 1.57, 1.19], [2.09, 5.2, 6.51], [2.34, 10.05, 2.47], [2.33, 7.51, 7.79], [6.14, 10.14, 8.44], [4.21, 9.12, 0.9], [5.24, 7.68, 9.46], [0.72, 5.12, 8.77], [4.97, 5.25, 4.66], [9.36, 6.79, 10.67], [5.06, 5.75, 7.22], [6.51, 8.26, 1.02], [6.83, 2.86, 0.65], [5.16, 3.89, 2.48], [2.83, 10.26, 5.16], [9.53, 4.2, 10.34], [3.13, 5.72, 1.81], [10.09, 0.85, 6.6], [5.51, 6.91, 3.02], [10.42, 2.13, 9.11], [6.22, 3.43, 6.74], [3.57, 3.25, 5.8], [0.46, 8.01, 3.34], [3.35, 5.5, 9.44], [8.19, 4.32, 3.59], [7.92, 8.81, 7.23], [4.37, 8.67, 7.08], [10.7, 7.47, 8.56], [4.56, 1.53, 3.95], [7.55, 5.91, 5.82], [4.05, 0.93, 7.16], [7.88, 1.24, 8.25], [10.62, 6.69, 6.09], [1.6, 9.94, 7.5], [5.28, 2.12, 9.31], [1.61, 1.87, 5.2], [2.44, 3.38, 3.11], [3.88, 10.71, 9.82], [6.36, 0.19, 0.42], [2.58, 2.71, 8.94], [6.25, 0.2, 5.59], [1.78, 5.57, 3.94], [0.16, 10.27, 4.17], [9.5, 1.92, 1.32], [1.41, 3.92, 0.41], [9.56, 9.39, 1.43], [9.62, 1.97, 4.12], [1.35, 1.17, 0.49], [7.71, 9.09, 9.92], [1.59, 9.33, 10.49], [7.62, 5.03, 1.32], [8.76, 5.96, 7.96], [7.27, 3.98, 8.9], [10.64, 5.09, 2.26]], "Ta": [[0.62, 9.18, 8.88], [4.07, 6.81, 8.36], [0.02, 2.56, 0.1], [3.44, 1.26, 5.47], [8.42, 8.15, 0.7], [1.82, 4.03, 5.07], [6.12, 9.39, 6.58], [2.69, 10.57, 0.74], [5.66, 9.47, 10.27], [9.47, 8.95, 3.48]]}}, "density": {"method": "The volume that VASP's r²SCAN+rVV10 gave after the learned potential's quench.", "known_error": "It was 4% from the measured density (root mean square) in 45 oxide glasses and dense films.", "g_per_cm3": 4.73}, "thermal_conductivity": {"method": "Calculated by the harmonic theory of Allen and Feldman, in r²SCAN+rVV10 without spin, by our plane-wave PAW DFT code. That relaxed the cell's atoms again at its volume, to 0.003 eV/Å, and found its force constants by perturbation theory, at 500 eV and Γ. They were interpolated to 4×4×4 wavevectors, with the long-ranged forces of the Born charges. A mode's diffusivity sums its couplings to the others by the heat flux, and we gave that sum's delta function a Gaussian's standard deviation of 1.4 meV, which is four spacings of the lower half of the modes. The modes have Bose–Einstein statistics, and the structure is frozen at every temperature. Anharmonicity, the long free paths of sound waves, any electrons' heat and a film's interfaces are left out.", "known_error": "It usually reads low, and it failed its check on films. For about 55 bulk oxide glasses at room temperature, it gave a median 0.8 of the measured value, and 0.65 to 1.1 for eight in ten. About a quarter of those were measured as diffusivities, which we multiplied by our own heat capacities. For 19 oxide and nitride films the median was 0.8 too, but that range was 0.5 to 1.6, and it predicted the changes between one laboratory's films no better than assuming none. In–Zn and In–Ga–Zn oxides read 0.45 to 0.75, and no oxide of Hf or Zr could be checked. Other temperatures are nearly unchecked, and the cold values can be much lower still, as Si₃N₄'s was at 100 K.", "at_300_k_w_per_m_k": 0.907, "along_x_y_and_z_at_300_k_w_per_m_k": [0.87, 0.879, 0.972], "by_temperature_w_per_m_k": {"100 K": 0.4, "150 K": 0.587, "200 K": 0.726, "250 K": 0.83, "300 K": 0.907, "400 K": 1.01, "500 K": 1.07, "600 K": 1.11}}, "dielectric_response": {"method": "Perturbation theory in r²SCAN+rVV10 by our DFT code, on a shifted 2×2×2 mesh, with the ions' part from the harmonic modes at Γ. One soft mode can dominate that part in a cell.", "known_error": "These weren't themselves checked against measurements. In 356 oxide cells both constants were a median 2% above those of a method in VASP, whose static constant erred by about 25% against measured oxides. That one was 1.6 to 1.8 times too high for five of nine films with much La or Zr, and only 0.4 to 0.6 of the four highest measured constants, those of Nb₂O₅, SrTa₂O₆, LaLuO₃ and a bismuth borate.", "electronic_dielectric_constant": 3.16, "static_dielectric_constant": 10.2, "mean_born_charges_e": {"Al": 2.94, "O": -1.98, "Ta": 5.06}}, "run_times": ["r²SCAN+rVV10 relaxation, perturbation theory with a field and Allen–Feldman sums in our DFT code (100 atoms): 381 s on 16 vCPUs (AMD EPYC)."]}